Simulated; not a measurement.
{"formula": "Pa4OsRh3", "space_group": "Pmm2", "property": "Mössbauer parameters", "of": {"nucleus": "189Os"}, "method": {"name": "r²SCAN", "program": "dft", "known_error": "These runs use's own PAW data, which differ from the ground state's."}, "notes": ["The parameters are for atoms at rest. Velocities are for the γ ray of 36.2 keV. The coupling is eQVzz, for the ground level's tabulated quadrupole moment Q of +860 mb (Stone, IAEA, INDC(NDS)-0833, 2021).", "The isomer shift is against a source of ¹⁸⁹Ir, from the density at the nucleus by a straight line that is fitted to the measured shifts of 5 sites. So few sites, none of them in an alloy, make the known error itself unsure, and three of them are complex ions, which we calculated in salts of our own choice. We haven't compared this nucleus's calculated couplings with measured ones.", "Spin–orbit coupling is left out, which can move the gradients at and beside Pa and Os. In our tests it moved some heavy elements' by next to nothing, and Bi's in Bi₂Se₃ by over half.", "The remaining notes are on the crystal's structure and ground state.", "Few compounds of Pa have been made, so a missing competing phase is likelier than usual.", "DFT can miss strong correlation in the 5f bands of protactinium, so the real states at the Fermi level may be quite different."], "values": {"sites": {"Os": {"isomer_shift_mm_per_s": -2.81, "quadrupole_coupling_mm_per_s": -20.23, "Vzz_1e21_V_per_m2": -28.4, "asymmetry": 0.6, "Vzz_axis": "along c (towards a neighbouring Pa)"}}}, "structure": {"cell": {"a": 3.796, "b": 3.991, "c": 11.191}, "sites": [["Pa", "1a", 0, 0, 0], ["Pa", "1b", 0, 0.5, 0.2756], ["Pa", "1c", 0.5, 0, 0.5062], ["Pa", "1d", 0.5, 0.5, 0.7764], ["Os", "1a", 0, 0, 0.7409], ["Rh", "1b", 0, 0.5, 0.5368], ["Rh", "1c", 0.5, 0, 0.2416], ["Rh", "1d", 0.5, 0.5, 0.0431]], "relaxed_in": "r²SCAN", "starting_structure": "a calculated one from the Alexandria database"}, "ground_state": {"method": "r²SCAN", "program": "dft", "energy_above_hull_meV_per_atom": 5, "magnetic_order": "none"}, "notes_on_the_results": {"notes": ["By Löwdin's projections in the DFT code, Os's d orbitals hold 6.91 electrons, and dxy + dx²−y² − (dxz + dyz)/2 − dz² is +0.06, with z along the axis of Vzz. These counts move charge from anions to cations, so they compare only between sites with like neighbours, and to about 0.03 electron. A positive imbalance makes Vzz more positive, but uneven p orbitals, which aren't counted, often outweigh it."]}, "run_times": {"this_property": ["r²SCAN single point with electric field gradients (8 atoms, 2,376 k-points): 2.1 min on 16 vCPUs (Intel Xeon).", "r²SCAN single point with electric field gradients on a coarser k-mesh as a check (8 atoms, 1,056 k-points): 2.7 min on 4 vCPUs (Intel Xeon).", "r²SCAN single point (8 atoms, 540 k-points): 3.5 min on 4 vCPUs (Intel Xeon).", "Together these used 59 vCPU-minutes."]}}